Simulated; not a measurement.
{"formula": "La4BiAs2Se", "space_group": "P2/m", "property": "Bader charges", "method": {"name": "r²SCAN+rVV10, with Bader's analysis of the density", "program": "our DFT code", "known_error": "In our tests on over 100 crystals, our DFT code's and VASP's mean charges of an element differed by 0.01 e in the median, and by about 0.3 e at most, in perchlorates, where our DFT code's match a calculation with all the electrons."}, "notes": ["A Bader charge is not an oxidation state: in a salt it's usually smaller, and in an alloy it also counts how the atoms share the space.", "Our own script averages the atoms' charges, and gives any maximum of the density on a bond between two like atoms of a non-metal or metalloid to those atoms.", "Electrons between the atoms, as in an electride, count as an atom's unless the density has a maximum there.", "The values leave out spin–orbit coupling."], "values": {"mean_charges_e": {"La": 1.62, "Bi": -1.54, "As": -1.76, "Se": -1.42}, "mean_basin_volumes_Å3": {"La": 23.7, "Bi": 43.5, "As": 36.1, "Se": 35.9}}, "structure": {"cell": {"a": 7.649, "b": 4.424, "c": 7.714, "beta": 109.28}, "sites": [["La", "2m", 0.2499, 0, 0.7366], ["La", "2n", 0.2605, 0.5, 0.2661], ["Bi", "1a", 0, 0, 0], ["As", "1f", 0, 0.5, 0.5], ["As", "1g", 0.5, 0, 0.5], ["Se", "1e", 0.5, 0.5, 0]], "relaxed_in": "r²SCAN+rVV10", "starting_structure": "a calculated one from the Alexandria database"}, "ground_state": {"method": "r²SCAN+rVV10", "program": "our DFT code", "energy_above_hull_meV_per_atom": 31, "magnetic_order": "none"}, "run_times": {"this_property": ["Our DFT code, r²SCAN+rVV10 single point with Bader charges (8 atoms, 384 k-points): 28 s on 16 vCPUs (AMD EPYC)."]}}